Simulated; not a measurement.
{"formula": "ScHfCuZn", "space_group": "P4mm", "property": "electric field gradients and quadrupole couplings", "method": {"name": "r²SCAN", "program": "dft", "known_error": "In our tests on 74 crystals, 83 quadrupole couplings of various elements lay typically 10% from the measured ones, and within 25% four times in five, though small ones can be far off."}, "notes": ["The gradients are for atoms at rest. Vzz is the tensor's principal value of largest size. A coupling is the size of eQVzz/h, for the isotope's tabulated quadrupole moment Q (Stone, IAEA, INDC(NDS)-0833, 2021).", "Spin–orbit coupling is left out, which can move the gradients at and beside Hf. In our tests it moved some heavy elements' by next to nothing, and Bi's in Bi₂Se₃ by over half."], "caution": "Some of these results are doubtful; see the notes after them.", "structure": {"cell": {"a": 3.231, "c": 6.697}, "sites": [["Sc", "1a", 0, 0, 0], ["Hf", "1a", 0, 0, 0.4842], ["Cu", "1b", 0.5, 0.5, 0.2471], ["Zn", "1b", 0.5, 0.5, 0.7384]], "relaxed_in": "r²SCAN", "starting_structure": "a calculated one from the Alexandria database"}, "values": {"sites": {"Sc": {"Vzz_1e21_V_per_m2": -1.05, "asymmetry": 0.0, "isotope": "45Sc", "quadrupole_coupling_size_MHz": 5.58, "highest_NQR_line_MHz": 1.19}, "Hf": {"Vzz_1e21_V_per_m2": 9.93, "asymmetry": 0.0, "isotope": "177Hf", "quadrupole_coupling_size_MHz": 809, "highest_NQR_line_MHz": 173}, "Cu": {"Vzz_1e21_V_per_m2": 0.41, "asymmetry": 0.0, "Vzz_axis": "along c", "isotope": "63Cu", "quadrupole_coupling_size_MHz": 2.2, "highest_NQR_line_MHz": 1.1}, "Zn": {"Vzz_1e21_V_per_m2": -0.29, "asymmetry": 0.0, "isotope": "67Zn", "quadrupole_coupling_size_MHz": 0.842, "highest_NQR_line_MHz": 0.253}}}, "ground_state": {"method": "r²SCAN", "program": "dft", "energy_above_hull_meV_per_atom": 59, "magnetic_order": "none"}, "notes_on_the_results": {"notes": ["By Löwdin's projections, Cu's d orbitals hold 9.65 electrons, and dxy + dx²−y² − (dxz + dyz)/2 − dz² is 0.00, with z along the axis of Vzz. These counts move charge from anions to cations, so they compare only between sites with like neighbours, and to about 0.03 electron. A positive imbalance makes Vzz more positive, but uneven p orbitals, which aren't counted, often outweigh it.", "At Sc, Hf and Zn, a coarser mesh of k-points may change the gradient by up to a quarter, or by 0.04 × 10²¹ V/m² where it is small."]}, "run_times": {"this_property": ["r²SCAN single point with electric field gradients (4 atoms, 14,256 k-points): 27 s on 16 vCPUs (AMD EPYC).", "r²SCAN single point with electric field gradients (4 atoms, 5,776 k-points): 58 s on 4 vCPUs (AMD EPYC).", "r²SCAN single point (4 atoms, 3,072 k-points): 42 s on 4 vCPUs (AMD EPYC).", "Together these used 14 vCPU-minutes."]}}